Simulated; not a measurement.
{"formula": "Tl2CS3", "space_group": "C2/c", "property": "surface energy and band edges", "of": {"face": "(1 1 -1)", "termination": "S, with TlS at 0.57 Å beneath it as cut"}, "method": {"name": "r²SCAN+rVV10 on a slab, with HSE06 for the band edges that are marked so", "program": "dft", "known_error": "In our tests on ten faces, ionisation energies were on average 0.4 eV off in HSE06 and 0.8 in r²SCAN, and up to 1.1 and 1.7 too low (MgO), and seven faces' affinities 0.3 and 0.4 eV off on average, and up to 0.9 and 1.2; the surface energy is untested."}, "notes": ["The cut breaks 10.6 Tl–S (3.26 to 3.37 Å) bonds per nm², besides 3.5 Tl–S (3.70 Å) and 3.5 Tl–Tl (3.79 Å) contacts, for the two new faces together.", "The slab is bare and stoichiometric. A learned potential (PET-OMat) chose its cut and starting positions, from which r²SCAN+rVV10 relaxed it, with its middle held. A reconstruction may have been missed.", "The remaining notes are on the crystal's structure and ground state.", "The gap in r²SCAN+rVV10 is typically 20 to 30% too narrow, by our tests."], "caution": "The crystal's structure or ground state is in some doubt; see the notes after the results.", "values": {"surface_energy_J_per_m2": 0.25, "ionisation_energy_eV": 5.44, "electron_affinity_eV": 3.77, "ionisation_energy_hse06_eV": 5.65, "electron_affinity_hse06_eV": 3.51, "gap_at_face_eV": 1.67, "tensile_surface_stress_averaged_over_directions_N_per_m": 0.2, "outer_atoms_move_out_from_slab_middle_A": {"S": -0.03}}, "structure": {"cell": {"a": 11.363, "b": 6.228, "c": 9.117, "beta": 118.25}, "sites": [["Tl", "8f", 0.1614, 0.3239, 0.1299], ["C", "4e", 0, 0.9544, 0.25], ["S", "4e", 0, 0.6782, 0.25], ["S", "8f", 0.1127, 0.0936, 0.4212]], "relaxed_in": "r²SCAN+rVV10", "starting_structure": "a calculated one from the Materials Project", "slab": {"atoms": 48, "thickness_A": 20.1, "surface_cell": {"a": 6.48, "b": 8.72, "gamma": 88.0}}}, "ground_state": {"method": "r²SCAN+rVV10", "program": "dft", "energy_above_hull_meV_per_atom": 90, "magnetic_order": "none"}, "notes_on_the_results": {"notes": ["The values leave out spin–orbit coupling, which takes the crystal's gap from 1.67 to 1.61 eV, and can move both band edges.", "The remaining notes are on the crystal's structure and ground state.", "The crystal's relaxation moved far from the starting structure."]}, "run_times": {"this_property": ["The learned potential PET-OMat, first guess at the structure, which DFT may not use (12 atoms): 10 s on 4 vCPUs (AMD EPYC).", "The learned potential PET-OMat, screening and relaxations of candidate slabs, 3 runs (at most 128 atoms): from 48 s (1 face) to 7.7 min (14 faces) on 16 vCPUs, summing to 9.6 min.", "r²SCAN+rVV10 relaxation in a fixed cell, 6 runs (cell with vacuum): from 21 s (36 atoms, 6 k-points, 6 steps) to 46 s (48 atoms, 6 k-points, 9 steps) on 16 vCPUs (AMD EPYC), summing to 2.9 min.", "r²SCAN+rVV10 single point, 8 runs (cell with vacuum): from 9 s (36 atoms, 4 k-points) to 30 s (48 atoms, 12 k-points) on 16 vCPUs (AMD EPYC), summing to 2.3 min.", "r²SCAN+rVV10 single point, 4 runs: from 8 s (12 atoms, 48 k-points) to 14 s (24 atoms, 4 k-points, cell with vacuum) on 4 vCPUs (AMD EPYC), summing to 46 s.", "r²SCAN+rVV10 single point with band energies, 3 runs (cell with vacuum): from 22 s (36 atoms, 16 k-points, bands at 20 k-points) to 41 s (48 atoms, 12 k-points, bands at 20 k-points) on 16 vCPUs (AMD EPYC), summing to 98 s.", "r²SCAN+rVV10 single point with band energies, 2 runs (12 atoms, bands at 1 k-point): 8 s (45 k-points) and 8 s (30 k-points) on 4 vCPUs (AMD EPYC).", "HSE06 single point with band energies (12 atoms, 45 k-points, bands at 4 k-points): 18 s on 16 vCPUs (AMD EPYC).", "HSE06 single point, 3 runs (4 k-points, cell with vacuum): from 19 s (24 atoms) to 39 s (36 atoms) on 16 vCPUs (AMD EPYC), summing to 95 s.", "Together these used 5.0 vCPU-hours.", "These runs were for 3 cuts of its faces together."]}}